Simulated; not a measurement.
{"title": "On LiF(100), one Li atom takes 1 NH₂ in exchange for the surface's halide", "sort": "ligand exchange", "process": "A model of a step in thermal atomic layer etching. Materials and reagents are varied systematically, so this pair needn't be a known or workable etch.", "surface": "LiF(100). The reacting atom is one of the top Li atoms, chosen for its low coordination. It starts with 5 F as neighbours, of which no F is terminal.", "notation": "Each energy is that of its equation's right side less the left, so it's negative where energy is released. What isn't in square brackets is a gas.", "series": [{"series": "On fluorides and fluorinated surfaces, a metal atom takes 1 NH₂ in exchange for the surface's halide", "what_changes": "the surface", "here": "LiF(100)"}, {"series": "On LiF(100), one Li atom takes 1 of an anionic ligand in exchange for the surface's halide", "what_changes": "the ligand", "here": "NH₂"}, {"series": "On fluorides and fluorinated surfaces, a metal atom takes as many NH₂ as its valence", "what_changes": "the surface", "here": "LiF(100)"}], "method": {"slab": "The slab was cut from the crystal, at r²SCAN+rVV10's lattice, as a stoichiometric and nonpolar one whose ending the learned potential PET-MAD chose. Both its sides were relaxed in r²SCAN+rVV10 before its lowest atoms were held. For this record DFT relaxed all but the 60 held atoms of the slab's 150 (Li₇₅F₇₅), in a periodic cell of 11.58 by 11.58 Å at 118° (1.18 nm²) that is 27.5 Å high.", "dft": "Plane-wave PAW DFT in our DFT code, with a cutoff of 570 eV (around which the plane waves fade out), the Γ point alone, Gaussian smearing of 0.02 eV and a dipole correction. Each gas is one molecule in a box, at the same cutoff. Structures were converged on r²SCAN+rVV10's own forces, to 0.03 eV/Å unless a doubt says otherwise, by our optimiser, in which a learned potential only chooses the next point. Each energy is then a single point with a search for lower electronic states, magnetic ones included. The values in HSE06-D3(BJ), rev-vdW-DF2, RPBE and ωB97M-V are such single points on r²SCAN+rVV10's structures, and not those methods' own minima or saddles. RPBE has no dispersion term, so can put a state that dispersion binds, as it does a large adsorbed molecule, far too high.", "search": "Each changed surface was searched with the potential PET-MAD-S 1.6, learned from r²SCAN without spin, with D3(BJ) added, in 144 to 480 relaxations from random starts, short hot dynamics, ligands placed anew and hops of anions. Only forms in which every ligand is whole and bonded to the reacting atom, and no other metal atom has moved by over 1.6 Å, were counted. Those counts include a deeper search, from new starts and with more moves of anions, for the surface without its Li atom and 1 F. The vacancy was also searched without the limit on moves, which gained 0.1 eV at most. Molecules' shapes and spins were searched with the learned potential OrbMol-v2. DFT relaxed the lowest one or few of each, and its own lowest is given. A lower form may exist.", "crystal": "The bulk crystal is LiF in the space group Fm-3m, relaxed in r²SCAN+rVV10, with a 9×9×9 mesh of k-points."}, "known_errors": ["This sort missed our check against the temperatures at which chlorosilanes and TiCl₄ begin to etch fluoride powders, which tests only an order. Over 17 cases, the energy of an atom's whole removal from one flat face in r²SCAN+rVV10 put 28 of 38 like pairs (74%) in the measured order, where the mark was 75% and chance gives 50%. Those cases rest on seven slabs, and no other ligand or sort of surface was tested.", "A search with twice the effort and another seed led DFT to a form of one of the changed surfaces over 0.1 eV lower in 11 of 46 repeated cases (by up to 1.33 eV). Those repeats were made without any deeper search. On halides, slabs with 1.5 to 2.1 times the atoms changed 12 cases' energies by 0.076 eV on average (2.1% of their mean size), and by at most 0.22. VASP, on the same structures and where it found the same total moments, changed 26 cases' energies by 0.035 eV on average (1.3% of their mean size), and by at most 0.18. A finer k-mesh changed 24 cases' energies by 0.007 eV on average (0.2% of their mean size), and by at most 0.08.", "With two or more ligands on the atom, one search alone can miss a far lower form. ", "Molecules and crystals passed our check of the changes between like cases, against measured or tabulated enthalpies, which include the vibrations that these energies lack. r²SCAN+rVV10's mean errors, with their shares of the enthalpies' mean size, were 0.17 eV (5%) for 19 sublimations of halides, 0.10 eV (9%) for 13 gaseous dimers and adducts, 0.31 eV (33%) for 9 gas reactions that each exchange two to four F for Cl (half of it from InF₃ alone) and 0.33 eV (35%) for 4 reactions that form gaseous acetylacetonates. In the first two groups its values mostly lie above the enthalpies. On r²SCAN+rVV10's structures the four shares were 4, 8, 50 and 52% in HSE06-D3(BJ); 11, 10, 39 and 46% in rev-vdW-DF2; 43, 42, 41 and 53% in RPBE; 4, 5, 35 and 24% in ωB97M-V.", "Energies are electronic ones, extrapolated to no smearing, with no zero-point, thermal or entropy terms and no spin–orbit coupling. They hold for this slab and coverage, and the slab's size wasn't varied for this case.", "These are differences between minima. No barrier was calculated, nor any decomposition of the ligands, and each gas is the one written molecule, though some would condense or form larger ones."], "values": [{"quantity": "energy to take up the last ligand from its acid", "definition": "[the starting surface] + NH₃ → [the surface with 1 NH₂ on its Li atom and 1 F fewer] + HF", "eV": {"r²SCAN+rVV10": 2.32, "HSE06-D3(BJ)": 2.17, "rev-vdW-DF2": 2.29, "RPBE": 2.4, "ωB97M-V": 2.26}, "agreement": "The 4 methods with dispersion agree on the sign, and span 0.15 eV, or 6% of r²SCAN+rVV10's value. RPBE, without dispersion, has the same sign as r²SCAN+rVV10."}, {"quantity": "energy for the atom to leave with its ligands", "definition": "[the surface with 1 NH₂ on its Li atom and 1 F fewer] → [the surface without its Li atom and 1 F] + Li(NH₂)", "eV": {"r²SCAN+rVV10": 3.51, "HSE06-D3(BJ)": 3.67, "rev-vdW-DF2": 3.13, "RPBE": 2.48, "ωB97M-V": 3.43}, "agreement": "The 4 methods with dispersion agree on the sign, and span 0.54 eV, or 15% of r²SCAN+rVV10's value. RPBE, without dispersion, has the same sign as r²SCAN+rVV10."}, {"quantity": "energy for the atom to leave as its plain halide", "definition": "[the starting surface] → [the surface without its Li atom and 1 F] + LiF", "eV": {"r²SCAN+rVV10": 4.18, "HSE06-D3(BJ)": 4.22, "rev-vdW-DF2": 3.79, "RPBE": 3.25, "ωB97M-V": 4.07}, "agreement": "The 4 methods with dispersion agree on the sign, and span 0.43 eV, or 10% of r²SCAN+rVV10's value. RPBE, without dispersion, has the same sign as r²SCAN+rVV10."}, {"quantity": "energy of the whole removal from this site", "definition": "[the starting surface] + NH₃ → [the surface without its Li atom and 1 F] + Li(NH₂) + HF", "eV": {"r²SCAN+rVV10": 5.83, "HSE06-D3(BJ)": 5.84, "rev-vdW-DF2": 5.42, "RPBE": 4.87, "ωB97M-V": 5.69}, "agreement": "The 4 methods with dispersion agree on the sign, and span 0.42 eV, or 7% of r²SCAN+rVV10's value. RPBE, without dispersion, has the same sign as r²SCAN+rVV10."}, {"quantity": "energy of the whole removal from the bulk crystal", "definition": "[one Li atom's share of the bulk crystal] + NH₃ → Li(NH₂) + HF", "eV": {"r²SCAN+rVV10": 4.67, "HSE06-D3(BJ)": 4.74, "rev-vdW-DF2": 4.36, "RPBE": 3.96, "ωB97M-V": 4.55}, "agreement": "The 4 methods with dispersion agree on the sign, and span 0.38 eV, or 8% of r²SCAN+rVV10's value. RPBE, without dispersion, has the same sign as r²SCAN+rVV10."}], "states": {"about": "All of these are r²SCAN+rVV10's, unless a key names another method. An atom's number is its place in the cell, and a bonded neighbour is any atom within about 1.3 times the sum of the covalent radii. A slab's gap and edges are those of the whole thin slab at its k-points, surface states and underside included, so they aren't the material's own. Where a molecule has no bound empty level, its LUMO is a state of its box. The dipole is the whole cell's, and is positive where its positive end is on top. Numbers differ from state to state. Positions are those of the reacting atom, its ligands and their bonded neighbours, or of the atoms around a vacancy, with the vacuum along +z.", "each": [{"state": "the starting surface", "formula": "Li₇₅F₇₅", "bonded_neighbours_Å": {"Li52": "F110 1.95, F129 1.99, F124 1.99, F122 1.99, F123 1.99"}, "bonds_that_tie_it_to_the_surface_Å": {"Li52": [1.95, 1.99, 1.99, 1.99, 1.99]}, "bader_charges_e": {"Li52": 0.92}, "gap_eV": {"r²SCAN+rVV10": 7.77, "HSE06-D3(BJ)": 8.75}, "band_edges_from_the_vacuum_eV": {"r²SCAN+rVV10": {"highest_filled": -8.18, "lowest_empty": -0.41}, "HSE06-D3(BJ)": {"highest_filled": -9.27, "lowest_empty": -0.53}}, "dipole_e_Å": -0.02, "positions_Å": "Li52 5.80 5.79 13.93; F110 5.79 5.79 11.98; F122 6.81 7.50 13.99; F123 4.77 4.09 13.99; F124 7.50 4.77 13.99; F129 4.09 6.81 13.99"}, {"state": "the surface with 1 NH₂ on its Li atom and 1 F fewer", "formula": "Li₇₅NH₂F₇₄", "bonded_neighbours_Å": {"Li52": "F110 1.95, F122 1.95, F123 1.97, F128 2.08, H152 2.09, N150 2.14"}, "bonds_that_tie_it_to_the_surface_Å": {"Li52": [1.95, 1.95, 1.97, 2.08]}, "ligands'_bonds_to_metal_atoms_Å": ["NH₂: N150–Li52 2.14, N150–Li53 2.14, N150–Li56 2.14, N150–Li62 2.14"], "rise_from_its_starting_place_Å": 0.02, "bader_charges_e": {"Li52": 0.91, "N150": -1.44, "sum over the ligands": -0.87}, "gap_eV": {"r²SCAN+rVV10": 4.89, "HSE06-D3(BJ)": 5.55}, "band_edges_from_the_vacuum_eV": {"r²SCAN+rVV10": {"highest_filled": -5.36, "lowest_empty": -0.47}, "HSE06-D3(BJ)": {"highest_filled": -6.11, "lowest_empty": -0.56}}, "dipole_e_Å": -0.02, "positions_Å": "Li52 5.90 5.79 13.95; Li53 6.56 3.12 13.95; Li56 3.64 2.39 13.95; Li62 2.98 5.06 13.95; F110 5.79 5.77 12.01; F122 6.83 7.50 13.99; F123 7.60 4.80 13.94; F128 4.09 6.82 13.99; N150 4.77 4.09 14.62; H151 4.96 3.33 15.28; H152 4.58 4.84 15.28"}, {"state": "NH₃", "formula": "NH₃", "bonded_neighbours_Å": {"H1": "N2 1.01"}, "bader_charges_e": {"H1": 0.35, "N2": -1.05}}, {"state": "HF", "formula": "HF", "bonded_neighbours_Å": {"H1": "F2 0.92"}, "bader_charges_e": {"H1": 0.72, "F2": -0.72}}, {"state": "the surface without its Li atom and 1 F", "formula": "Li₇₄F₇₄", "other_starts_relaxed_by_dft_lie_higher_by_eV": [0.29, 0.37], "bonded_neighbours_Å": {"F109": "Li59 1.89, Li22 1.92, Li50 1.93, Li53 1.93, Li51 1.97", "F123": "Li46 1.85, Li73 1.90, Li52 1.90, Li51 1.93", "F121": "Li57 1.85, Li74 1.89, Li73 1.93, Li50 1.95", "F122": "Li61 1.85, Li55 1.89, Li52 1.93, Li53 1.96", "Li59": "F92 1.85, F109 1.89, F112 1.97, F111 1.97, F113 2.01", "Li57": "F130 1.83, F121 1.85, F111 1.93, F126 1.95", "Li61": "F129 1.83, F122 1.85, F112 1.93, F127 1.94", "Li60": "F132 1.81, F127 1.90, F126 1.90, F113 1.91"}, "gap_eV": {"r²SCAN+rVV10": 7.39, "HSE06-D3(BJ)": 8.46}, "dipole_e_Å": -0.04, "positions_Å": "Li57 5.30 8.70 13.92; Li59 4.14 6.78 11.80; Li60 2.19 7.95 13.91; Li61 3.00 4.86 13.92; F109 5.76 5.81 11.91; F121 6.83 7.66 14.01; F122 4.63 3.99 14.01; F123 7.63 4.69 14.00"}, {"state": "Li(NH₂)", "formula": "LiNH₂", "bonded_neighbours_Å": {"Li1": "N2 1.73"}, "bader_charges_e": {"Li1": 0.92, "N2": -1.52}, "homo_lumo_gap_eV": {"r²SCAN+rVV10": 3.04, "HSE06-D3(BJ)": 3.15}, "positions_Å": "Li1 9.06 9.03 8.01; N2 7.81 7.83 8.00; H3 6.96 7.82 7.46; H4 7.77 6.97 8.53"}, {"state": "LiF", "formula": "LiF", "bonded_neighbours_Å": {"Li1": "F2 1.57"}, "bader_charges_e": {"Li1": 0.93, "F2": -0.93}}]}, "run_times": ["r²SCAN+rVV10 relaxation in our DFT code, with the learned potential PET-MAD choosing the steps, 8 runs (148 to 152 atoms): 31 to 81 s each on 16 vCPUs (AMD EPYC).", "r²SCAN+rVV10 single point in our DFT code, with a search for lower electronic states, 8 runs (148 to 152 atoms): 37 to 164 s each on 16 vCPUs (AMD EPYC, Intel Xeon).", "search for low forms with the learned potential PET-MAD and D3(BJ), 5 runs (148 to 152 atoms): 2,017 to 4,570 s each on 16 vCPUs (AMD EPYC).", "search for low forms with the learned potential PET-MAD and D3(BJ) (150 atoms): 2,398 s on 32 vCPUs (AMD EPYC).", "rev-vdW-DF2 single point in our DFT code, with a search for lower electronic states, 4 runs (148 to 152 atoms): 28 to 52 s each on 16 vCPUs (AMD EPYC, Intel Xeon 6975P-C).", "RPBE single point in our DFT code, with a search for lower electronic states, 4 runs (148 to 152 atoms): 17 to 51 s each on 16 vCPUs (AMD EPYC, AMD EPYC 9755).", "HSE06-D3(BJ) single point in our DFT code, with a search for lower electronic states, 3 runs (148 to 150 atoms): 11 to 21 s each on one H200.", "ωB97M-V single point in our DFT code, with a search for lower electronic states, 3 runs (148 to 150 atoms): 18 to 25 s each on one H200.", "HSE06-D3(BJ) single point in our DFT code, with a search for lower electronic states (152 atoms): 13 s on one H100.", "ωB97M-V single point in our DFT code, with a search for lower electronic states (152 atoms): 23 s on one H100.", "search for a molecule's low forms with the learned potential OrbMol-v2, 4 runs (2 to 4 atoms): 13 to 19 s each on 8 vCPUs (AMD EPYC).", "r²SCAN+rVV10 relaxation of a molecule in our DFT code, with the learned potential OrbMol-v2 choosing the steps, 4 runs (2 to 4 atoms): 12 to 33 s each on 16 vCPUs (AMD EPYC, Intel Xeon).", "r²SCAN+rVV10 single point of a molecule in our DFT code, with a search for lower electronic states, 4 runs (2 to 4 atoms): 32 to 90 s each on 8 vCPUs (AMD EPYC, Intel Xeon).", "rev-vdW-DF2 single point of a molecule in our DFT code, with a search for lower electronic states, 4 runs (2 to 4 atoms): 18 to 50 s each on 8 vCPUs (AMD EPYC, Intel Xeon).", "RPBE single point of a molecule in our DFT code, with a search for lower electronic states, 4 runs (2 to 4 atoms): 9 to 29 s each on 8 vCPUs (AMD EPYC, AMD EPYC 9755, Intel Xeon).", "HSE06-D3(BJ) single point of a molecule in our DFT code, with a search for lower electronic states, 4 runs (2 to 4 atoms): 18 to 71 s each on 8 vCPUs (AMD EPYC, Intel Xeon).", "ωB97M-V single point of a molecule in our DFT code, with a search for lower electronic states, 4 runs (2 to 4 atoms): 49 to 191 s each on 8 vCPUs (AMD EPYC, Intel Xeon).", "r²SCAN+rVV10 single point of the bulk crystal in our DFT code, with a search for lower electronic states (2 atoms): 3 s on 16 vCPUs (AMD EPYC).", "rev-vdW-DF2 single point of the bulk crystal in our DFT code, with a search for lower electronic states (2 atoms): 4 s on 16 vCPUs (AMD EPYC).", "RPBE single point of the bulk crystal in our DFT code, with a search for lower electronic states (2 atoms): 3 s on 16 vCPUs (AMD EPYC).", "HSE06-D3(BJ) single point of the bulk crystal in our DFT code, with a search for lower electronic states (2 atoms): 16 s on 16 vCPUs (AMD EPYC).", "ωB97M-V single point of the bulk crystal in our DFT code, with a search for lower electronic states (2 atoms): 17 s on one H200."]}